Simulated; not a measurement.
{"formula": "In7AlSb8", "space_group": "F-43m", "property": "core-level binding energy in X-ray photoemission", "of": {"line": "Sb 3d5/2"}, "method": {"name": "HSE06 without the valence electrons' spin–orbit coupling, with a core electron taken out of one atom in a supercell of 64 atoms, and the valence electrons relaxed (ΔSCF)", "program": "dft", "known_error": "In our tests without moments, this calculation in HSE06 put 15 measured lines of elements past Ti too low by 0.4 to 2.8 eV, so only differences between one element's crystals should be set against measurements."}, "notes": ["The hole leaves the supercell charged. The DFT code adds 0.11 eV for its periodic images, with the electrons' permittivity of 14.4 that it gives in r²SCAN.", "Counted from the valence band's top, an energy tells as much of that top as of the atom's charge, and a spectrum that is counted from the Fermi level would lie higher.", "If the valence band's top is mainly of the p states of Sb, spin–orbit coupling would raise it, and the energy with it, by tenths of an eV.", "The sites of Sb are numbered as the structure lists them, and a value without a site is the mean over its atoms.", "The energies are the calculation's own, with no measured line to set their scale. In the supercell, the DFT code's search for a lower state of the electrons was off. Satellites, vibrations and surfaces are left out.", "The remaining notes are on the crystal's structure and ground state.", "The ground state's two gaps alone don't show whether spin–orbit coupling has inverted the bands.", "With spin–orbit coupling a gap in r²SCAN+rVV10 is usually too narrow, unless the bands are inverted, so it needn't be nearer the real one than the gap without."], "caution": "The crystal's structure or ground state is in some doubt; see the notes after the results.", "structure": {"cell": {"a": 12.947}, "sites": [["In", "4a", 0, 0, 0], ["In", "24g", 0.0008, 0.25, 0.25], ["Al", "4b", 0.5, 0.5, 0.5], ["Sb", "16e", 0.3792, 0.3792, 0.3792], ["Sb", "16e", 0.875, 0.875, 0.875]], "relaxed_in": "r²SCAN+rVV10", "starting_structure": "an ordered model of a disordered alloy, made by putting other elements into a structure from the Materials Project or the Crystallography Open Database and relaxing it with the learned potential PET-OMat"}, "values": {"binding_energy_from_the_valence_band_top_eV": 524.72, "binding_energy_from_the_valence_band_top_by_site_eV": {"Sb1": 524.77, "Sb2": 524.67}, "counted_from": "the valence band's top"}, "ground_state": {"method": "r²SCAN+rVV10", "program": "dft", "energy_above_hull_meV_per_atom": 5, "magnetic_order": "none"}, "notes_on_the_results": {"notes": ["The same calculation in plain r²SCAN gives a mean of 527.43 eV. Part of that difference is the core's own, and alike in all of the element's crystals.", "The remaining notes are on the crystal's structure and ground state.", "In r²SCAN+rVV10, a gap as narrow as this crystal's is often half the real one, or less."]}, "run_times": {"this_property": ["HSE06 single point (16 atoms, 16 k-points): 28 s on 16 vCPUs (AMD EPYC).", "r²SCAN DFPT permittivity and Born charges with their ground state (16 atoms, 4×4×4 k-mesh, 7×7×7 k-mesh for the density and further k-points of its own for the field's response): 1.7 min on 16 vCPUs (AMD EPYC).", "pydefect, image-charge correction: 2 s on 4 vCPUs (Intel Xeon).", "HSE06 ΔSCF core-level binding energy from a ground state and a spin-polarised core-hole run, 2 runs (64 atoms, 4 k-points): 34 to 36 min each on 32 vCPUs (Intel Xeon).", "r²SCAN+rVV10 single point (16 atoms, 16 k-points): 12 s on 4 vCPUs (AMD EPYC).", "r²SCAN single point (16 atoms, 16 k-points): 10 s on 4 vCPUs (AMD EPYC).", "r²SCAN ΔSCF core-level binding energy from a ground state and a spin-polarised core-hole run, 2 runs (64 atoms, 4 k-points): 90 to 92 s each on 16 vCPUs (AMD EPYC).", "Together these used 39 vCPU-hours."]}}